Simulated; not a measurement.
{"step": "Ge–Ge + H₂ → Ge–H + H–Ge", "site": "a vacancy of O", "place": "0.6 Å into the amorphous GeO₂ from interface 1, Ge(001) under GeO₂", "stack": "GeO₂ on Ge(001)", "series": ["the reactions of one O vacancy (at O181, a vacancy of O) in a stack of GeO₂ on Ge(001), by the reagent", "the step Ge–Ge + H₂ → Ge–H + H–Ge, at the O vacancy of amorphous GeO₂ in a stack of GeO₂ on Ge(001), by its depth at interface 1, Ge(001) under GeO₂"], "model": "The clean cell has 193 atoms and is 11.4 × 11.4 Å in the plane. It repeats 18 Å of Ge and 11 Å of amorphous GeO₂, with no vacuum. In the plane the Ge has r²SCAN's lattice constant (a = 5.677 Å). The film is one small, fully bonded network of about 3.6 g/cm³, which stands in for the glass. The channel's atoms with one, two and three bonds to O number 4, 4 and 0 at interface 1, and 1, 4 and 3 at interface 2. The cell is one of 48 networks that were annealed by switching bonds under a model of springs, with six H atoms on chosen sorts of site. The learned potential PET-MAD relaxed the lowest, and r²SCAN chose among eight for a low energy, a clean gap, a small field in the channel and a usual density. The cell was aged until 47 anneals and pushes with PET-MAD proposed nothing that r²SCAN put 0.01 eV lower. r²SCAN then relaxed its atoms and its period. A real interface has many local structures, and this is only one.", "method": "Plane-wave PAW DFT in our DFT code, with waves that fade out about a cutoff of 510 eV and end at 561, the one k-point (¼, ¼, ¼) and 0.01 eV of Gaussian smearing. A model of springs sketched routes for this step, with its possible partners and the sides from which they meet. PET-MAD and another learned potential followed those, and proposed 2 routes. The meta-GGA r²SCAN took a single point at each one's top, and relaxed the ends of each, with all atoms free in a fixed lattice. It ran a climbing-image nudged elastic band of five inner images on 1 of them. The screened hybrid HSE06 then relaxed that route's ends and band again. The values in the double range-separated hybrid HISS are single points on HSE06's structures. The values in r²SCAN+rVV10 and the GGA RPBE are single points on r²SCAN's structures. The periodic images of each stage's fitted dipole are removed by this study's own model of layered dielectrics. Every functional's start, top and end were solved with a search for lower electronic states. This is one step at one site of one model, and another mechanism can be lower. The energies have no vibrations, tunnelling or temperature.", "known_errors": "Against 10 measured activation energies of H₂'s reaction with dangling bonds and of the H's loss, with zero-point terms, HSE06 was 0.35 eV off on average (16% of their size). That missed our marks, but beat predicting no change between like cases. The others' mean misses were: HISS 0.36 eV (17%), r²SCAN 0.39 eV (18%). At the Si and Ge of a channel, its barriers counted from H₂ in the gas were on average 0.33 eV too low (21%), and its energies to free an H atom 0.48 eV too high (18%). Some of the measured barriers count from H₂ dissolved in the oxide, which could move that first error by 0.1 eV (6%) either way. Those are all in Si, SiGe, SiC or SiO₂, and no other material's, passivant's or step's energy was checked. In 162 cases drawn at random, a wider search from another seed found a top over 0.1 eV lower in r²SCAN for 11, by up to 1.05 eV (65% of its barrier). In 124 cases, VASP's r²SCAN barrier on the same structures differed by 0.01 eV on average (0.9%). A site alone was relaxed once from the clean stack's structure, with no search for lower forms. ", "notes": ["In HSE06 and r²SCAN the step between the relaxed ends differs from its name, as Ge121–O186 also forms and Ge125–O167 also forms.", "In HSE06 and r²SCAN an atom over 5 Å away moves by over 0.4 Å between the ends, so the energies may include a change in the stack itself."], "conventions": "The reaction energy is the end's less the start's. Each is this route's own local minimum, with the reactants or the products side by side, and their lowest form can lie well under it. Atoms keep their numbers in the clean stack, but for added ones and the site's own H, which follow those, and z runs across the layers. Each near atom is given in one periodic image, so a bond may cross the cell's edge. An IAO charge is an atom's charge in our DFT code's intrinsic atomic orbitals.", "bonds_in_HSE06": {"broken": ["Ge95–Ge121", "H194–H195"], "formed": ["Ge95–H194", "Ge121–O186", "Ge121–H195", "Ge125–O167"]}, "barrier_eV": {"HSE06": 1.08, "HISS": 1.3, "r²SCAN": 1.03, "r²SCAN+rVV10": 1.04, "RPBE": 0.79}, "reverse_barrier_eV": {"HSE06": 1.87, "HISS": 2.23, "r²SCAN": 1.76, "r²SCAN+rVV10": 1.74, "RPBE": 1.25}, "reaction_energy_eV": {"HSE06": -0.79, "HISS": -0.93, "r²SCAN": -0.73, "r²SCAN+rVV10": -0.7, "RPBE": -0.46}, "eV over the neutral site alone and H₂ in the gas": {"start": {"HSE06": 0.26, "HISS": 0.24, "r²SCAN": 0.15, "r²SCAN+rVV10": 0.04, "RPBE": 0.48}, "top": {"HSE06": 1.33, "HISS": 1.54, "r²SCAN": 1.18, "r²SCAN+rVV10": 1.08, "RPBE": 1.26}, "end": {"HSE06": -0.54, "HISS": -0.69, "r²SCAN": -0.58, "r²SCAN+rVV10": -0.66, "RPBE": 0.01}}, "agreement_of_the_functionals": {"spread_of_the_barrier": "0.51 eV, or 47% of HSE06's barrier", "all_give_the_reaction_energy_one_sign": true}, "paths": {"HSE06": {"distance_along_it_angstrom": [0.0, 0.73, 1.56, 3.8, 5.7, 8.04, 9.62], "uncorrected_energy_eV": [0.0, 0.06, 0.03, 0.64, 1.15, -0.68, -0.79], "lengths_angstrom": {"Ge95–Ge121": [2.71, 2.72, 2.75, 3.24, 4.22, 4.56, 4.53], "Ge95–H194": [2.97, 3.33, 3.4, 2.98, 2.24, 1.53, 1.53], "Ge121–O186": [3.54, 3.53, 3.51, 3.14, 2.88, 2.05, 1.87], "Ge121–H195": [3.13, 2.66, 2.81, 2.61, 2.34, 1.53, 1.52], "Ge125–O167": [3.29, 3.28, 3.2, 2.38, 1.97, 2.0, 1.85], "H194–H195": [0.75, 0.74, 0.74, 0.75, 0.78, 1.66, 2.08]}}, "r²SCAN": {"distance_along_it_angstrom": [0.0, 1.29, 3.62, 5.38, 6.62, 8.08, 9.38], "uncorrected_energy_eV": [0.0, 0.04, 0.62, 1.1, -0.22, -0.64, -0.73], "lengths_angstrom": {"Ge95–Ge121": [2.74, 2.8, 3.37, 4.21, 4.17, 4.56, 4.53], "Ge95–H194": [3.0, 3.4, 2.95, 2.25, 1.55, 1.53, 1.53], "Ge121–O186": [3.5, 3.44, 3.06, 2.86, 2.8, 2.03, 1.88], "Ge121–H195": [3.15, 2.83, 2.67, 2.32, 1.55, 1.53, 1.52], "Ge125–O167": [3.26, 3.12, 2.26, 1.98, 2.25, 1.98, 1.87], "H194–H195": [0.74, 0.74, 0.74, 0.78, 1.43, 1.7, 2.07]}}}, "hydrogen's_vibrations_in_r²SCAN": {"moving_atoms_with_all_others_held": ["H194", "H195"], "harmonic_modes_per_cm": {"start": [261, 323, 358, 431, 515, 4351], "top": ["397i", 226, 545, 596, 681, 3679], "end": [536, 597, 665, 960, 2106, 2132], "H₂ in the gas": [4437]}, "zero_point_energy_to_add_eV": {"barrier": {"H": -0.032, "D": -0.022}, "top_over_H₂_in_the_gas": {"H": 0.08, "D": 0.06}, "reverse_barrier": {"H": -0.079, "D": -0.056}, "reaction_energy": {"H": 0.047, "D": 0.033}}}, "rates": {"about": "Estimates as (kT/h) exp(−barrier/kT), with any zero-point term above, and with no entropy or tunnelling. They are for atoms that already lie as at that end, so the supply of a reactant isn't in them. A barrier under 0.15 eV has none, nor has a path with no top between its ends, or an end that is held or that lies over a dip. The isotope ratio is from the harmonic partition functions of the modes above. An error of 0.1 eV is a factor of 18 at 125 °C, and of 6 at 400 °C.", "forward at 125 °C": {"log10_per_second": {"HSE06": -0.3, "HISS": -3.1, "r²SCAN": 0.3, "r²SCAN+rVV10": 0.2, "RPBE": 3.3}, "spread_in_decades": 6.4, "rate_over_that_with_D_for_every_moving_H": 1.8}, "forward at 400 °C": {"log10_per_second": {"HSE06": 5.3, "HISS": 3.7, "r²SCAN": 5.7, "r²SCAN+rVV10": 5.6, "RPBE": 7.5}, "spread_in_decades": 3.8, "rate_over_that_with_D_for_every_moving_H": 1.7}, "reverse at 125 °C": {"log10_per_second": {"HSE06": -9.8, "HISS": -14.3, "r²SCAN": -8.4, "r²SCAN+rVV10": -8.1, "RPBE": -1.9}, "spread_in_decades": 12.4, "rate_over_that_with_D_for_every_moving_H": 1.7}, "reverse at 400 °C": {"log10_per_second": {"HSE06": -0.3, "HISS": -3.0, "r²SCAN": 0.6, "r²SCAN+rVV10": 0.7, "RPBE": 4.4}, "spread_in_decades": 7.4, "rate_over_that_with_D_for_every_moving_H": 1.4}}, "electrons_in_HSE06": {"gap of Ge, eV": 0.67, "start": {"iao_charges": {"H194": -0.04, "H195": 0.05, "Ge121": 1.25, "Ge95": 0.47}}, "top": {"iao_charges": {"H194": -0.02, "H195": 0.04, "Ge121": 0.86, "Ge95": 0.75}, "localised orbitals over the valence edge of Ge": [{"eV": -1.05, "spin": "both", "filling": 1.0, "largest_shares": {"Ge121": 0.18, "O183": 0.07, "O185": 0.05, "O167": 0.04}}, {"eV": 1.01, "spin": "both", "filling": 0.0, "largest_shares": {"Ge95": 0.16, "Ge84": 0.03, "H195": 0.03, "O170": 0.03}}]}, "end": {"iao_charges": {"H194": -0.06, "H195": -0.11, "Ge121": 1.39, "Ge95": 0.57}}}, "ends_in_HSE06": {"start": [{"atom": "H194", "bonds_angstrom": {"H195": 0.746}}, {"atom": "H195", "bonds_angstrom": {"H194": 0.746}}, {"atom": "Ge121", "bonds_angstrom": {"O183": 1.764, "O167": 1.781, "O185": 1.8, "Ge95": 2.712}, "bond_angles_degrees": [96.8, 103.9, 105.6, 105.8, 111.0, 130.7]}, {"atom": "Ge95", "bonds_angstrom": {"O170": 1.792, "Ge84": 2.473, "Ge85": 2.518, "Ge121": 2.712}, "bond_angles_degrees": [100.6, 101.6, 107.7, 107.8, 107.8, 128.0]}], "end": [{"atom": "H194", "bonds_angstrom": {"Ge95": 1.529}}, {"atom": "H195", "bonds_angstrom": {"Ge121": 1.517}}, {"atom": "Ge121", "bonds_angstrom": {"H195": 1.517, "O185": 1.765, "O183": 1.777, "O186": 1.867, "O167": 2.165}}, {"atom": "Ge95", "bonds_angstrom": {"H194": 1.529, "O170": 1.773, "Ge85": 2.414, "Ge84": 2.427}, "bond_angles_degrees": [105.2, 105.2, 106.2, 111.0, 111.9, 116.5]}]}, "near_atoms_in_HSE06_angstrom": {"start": {"H195": [1.89, -0.68, 0.41], "H194": [1.52, -0.36, -0.15], "Ge121": [-0.76, 0.65, 1.42], "Ge95": [-1.35, -0.74, -0.83], "O164": [-0.37, -2.44, 1.56], "O150": [1.33, 2.38, 0.09], "O185": [0.82, 0.93, 2.25], "O170": [-2.55, -2.0, -0.4], "Ge85": [0.23, -2.04, -2.31], "O165": [3.28, -2.41, -0.72], "Ge122": [2.06, 1.95, 1.61], "Ge96": [2.14, 2.62, -1.48], "O183": [-1.51, 2.24, 1.39], "Ge84": [-2.72, 0.72, -2.28], "Ge119": [-1.62, -1.97, 2.72], "O167": [-1.54, -0.24, 2.75], "Ge127": [1.14, -3.33, 1.84], "Ge88": [3.18, 0.64, -2.45], "O156": [3.6, 1.12, 1.35], "Ge94": [1.93, -3.41, -1.2], "O144": [-3.28, -2.31, 2.38], "Ge97": [-2.35, 3.38, 0.33], "O187": [2.5, -2.32, 2.22], "Ge91": [4.36, -1.07, -1.12], "Ge92": [-4.14, 2.11, -0.73], "H99": [4.91, -0.66, 0.23], "Ge90": [-3.66, -3.24, -1.05], "O145": [-4.99, 1.15, 0.57], "O186": [-1.37, 2.05, 4.61], "Ge125": [-0.94, 0.83, 5.8], "Ge77": [-1.14, -3.53, -3.78], "Ge76": [-4.0, -0.68, -3.87], "Ge124": [-2.62, 3.14, 5.21], "O172": [-3.54, 3.85, 3.92]}, "top, those over 0.1 Å from the start": {"H195": [0.0, 0.0, 0.0], "H194": [0.37, -0.3, -0.62], "Ge121": [-0.69, 1.09, 1.95], "Ge95": [-1.51, -1.08, -1.57], "O164": [0.02, -2.02, 1.88], "O150": [1.34, 2.46, 0.28], "O185": [0.89, 1.55, 2.79], "O170": [-2.53, -2.14, -0.66], "Ge85": [0.23, -2.33, -2.65], "O165": [2.79, -2.06, -0.79], "Ge122": [2.13, 2.24, 1.84], "Ge96": [2.11, 2.65, -1.3], "O183": [-1.5, 2.75, 1.85], "Ge84": [-2.81, 0.82, -2.3], "Ge119": [-1.3, -1.75, 3.03], "O167": [-1.14, -0.11, 3.61], "Ge127": [1.35, -3.17, 1.91], "Ge88": [3.09, 0.68, -2.38], "O156": [3.56, 1.25, 1.46], "Ge94": [1.82, -3.46, -1.18], "O144": [-2.85, -1.98, 2.25], "Ge97": [-2.38, 3.55, 0.59], "O187": [2.96, -2.52, 2.06], "Ge91": [4.21, -1.04, -1.04], "Ge92": [-4.12, 2.14, -0.53], "H99": [4.73, -0.75, 0.35], "Ge90": [-3.8, -3.36, -1.03], "O145": [-5.03, 1.06, 0.61], "O186": [-1.5, 2.14, 4.51], "Ge125": [-1.04, 0.66, 5.42], "Ge77": [-1.31, -3.72, -3.94], "Ge76": [-4.11, -0.73, -3.81], "O172": [-3.55, 4.1, 4.06]}, "end, those over 0.1 Å from the start": {"H195": [-1.63, 0.58, 1.64], "H194": [-0.67, -0.31, 0.03], "Ge121": [-0.94, 1.54, 2.6], "Ge95": [-1.39, -0.92, -1.18], "O164": [0.06, -2.04, 1.91], "O150": [1.28, 2.35, 0.24], "O185": [0.81, 1.57, 2.81], "O170": [-2.52, -2.12, -0.53], "Ge85": [0.14, -2.17, -2.56], "O165": [2.85, -2.09, -0.75], "Ge122": [2.05, 2.22, 1.79], "Ge96": [2.06, 2.65, -1.34], "O183": [-1.41, 3.07, 1.84], "Ge119": [-1.24, -1.85, 3.08], "O167": [-0.97, -0.27, 3.79], "Ge127": [1.39, -3.2, 1.86], "Ge88": [3.07, 0.7, -2.43], "O156": [3.49, 1.22, 1.55], "Ge94": [1.78, -3.39, -1.25], "O144": [-2.83, -1.96, 2.37], "Ge97": [-2.41, 3.61, 0.49], "O187": [2.99, -2.54, 2.06], "Ge91": [4.2, -1.01, -1.09], "Ge92": [-4.11, 2.1, -0.6], "H99": [4.73, -0.66, 0.29], "Ge90": [-3.77, -3.26, -1.02], "O186": [-1.47, 1.96, 4.34], "Ge125": [-0.94, 0.41, 5.5], "Ge77": [-1.29, -3.61, -3.9], "Ge76": [-4.13, -0.69, -3.84], "O172": [-3.49, 4.02, 3.91]}}, "in_a_second_code_eV": {"about": "r²SCAN single points on the same structures, over the start and uncorrected.", "VASP 6.6.1": {"top": 1.07, "end": -0.74}, "our DFT code": {"top": 1.1, "end": -0.73}}, "run_times": ["r²SCAN relaxation in our DFT code (193 atoms): 119 s on 16 vCPUs (AMD EPYC).", "r²SCAN single point with a search for lower states in our DFT code, 5 runs (192 to 194 atoms): 159 to 258 s each on 16 vCPUs (AMD EPYC, AMD EPYC 9R45, Intel Xeon).", "searches for saddles and their ends with a learned potential, and not DFT (194 atoms): 27 s on one shared H100.", "r²SCAN single point in our DFT code, 2 runs (194 atoms): 54 to 81 s each on 16 vCPUs (AMD EPYC, AMD EPYC 9R45).", "r²SCAN relaxation of a reaction's end in our DFT code, 5 runs (192 to 194 atoms): 152 to 486 s each on 16 vCPUs (AMD EPYC 9755, AMD EPYC 9R45, Intel Xeon, Intel Xeon 6975P-C).", "search of the reaction's routes with the learned potential PET-MAD (194 atoms): 747 s on 16 vCPUs (AMD EPYC).", "r²SCAN elastic band in our DFT code (194 atoms): 878 s on 32 vCPUs (AMD EPYC).", "HSE06 relaxation in our DFT code (193 atoms): 317 s on 32 vCPUs (AMD EPYC).", "HSE06 single point with a search for lower states in our DFT code (193 atoms): 48 s on one H200.", "HSE06 relaxation of a reaction's end in our DFT code, 2 runs (194 atoms): 238 to 318 s each on 32 vCPUs (AMD EPYC).", "HSE06 elastic band in our DFT code (194 atoms): 7,112 s on 32 vCPUs (Intel Xeon).", "HSE06 single point with a search for lower states in our DFT code, 4 runs (192 to 194 atoms): 43 s each on one H100.", "HSE06 relaxation of a reaction's end in our DFT code (192 atoms): 19 s on one H100.", "HISS single point with a search for lower states in our DFT code, 4 runs (192 to 194 atoms): 57 s each on one H100.", "HISS single point with a search for lower states in our DFT code (193 atoms): 60 s on one H200.", "RPBE single point with a search for lower states in our DFT code, 5 runs (192 to 194 atoms): 122 to 443 s each on 16 vCPUs (AMD EPYC, Intel Xeon, Intel Xeon 6975P-C).", "r²SCAN+rVV10 single point with a search for lower states in our DFT code, 5 runs (192 to 194 atoms): 188 to 647 s each on 16 vCPUs (AMD EPYC, AMD EPYC 9755, Intel Xeon).", "r²SCAN displacements of hydrogen in our DFT code, 3 runs (194 atoms): 560 to 871 s each on 16 vCPUs (Intel Xeon)."]}